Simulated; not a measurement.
{"formula": "Sr3Au4Sb2", "space_group": "C2/m", "property": "surface energy and work function", "of": {"face": "(0 1 0)", "termination": "Sr3Au4Sb2, with Sr3Au4Sb2 at 2.34 Å beneath it as cut"}, "method": {"name": "r²SCAN+rVV10 on a slab", "program": "dft", "known_error": "In our r²SCAN tests, work functions were 0.2 eV too low on average and up to 0.7 (37 faces of 16 crystals), and five elements' mean surface energies within 21% of measurement; compounds' are untested."}, "notes": ["The surface stress is rough: in our test on one face of a metal, it went from 0.8 to 1.9 N/m with the mesh and the thickness.", "The cut breaks 15.6 Sr–Au (3.38 to 3.42 Å), 7.8 Sr–Sb (3.43 to 3.44 Å), 3.9 Au–Sb (2.71 Å) and 1.9 Au–Au (2.72 Å) bonds per nm², for the two new faces together.", "The slab is bare and stoichiometric. A learned potential (PET-OMat) chose its cut and starting positions, from which r²SCAN+rVV10 relaxed it. A reconstruction may have been missed, and no other thickness was tried.", "The values leave out spin–orbit coupling."], "caution": "Some of these results are doubtful; see the notes after them.", "structure": {"cell": {"a": 11.693, "b": 4.676, "c": 9.249, "beta": 108.3}, "sites": [["Sr", "2a", 0, 0, 0], ["Sr", "4i", 0.337, 0, 0.3307], ["Au", "4i", 0.0552, 0, 0.3901], ["Au", "4i", 0.2776, 0, 0.9434], ["Sb", "4i", 0.3884, 0, 0.7201]], "relaxed_in": "r²SCAN+rVV10", "starting_structure": "a calculated one from the Alexandria database", "slab": {"atoms": 45, "thickness_A": 11.7, "surface_cell": {"a": 9.25, "b": 11.69, "gamma": 71.7}}}, "values": {"surface_energy_J_per_m2": 0.97, "work_function_eV": 3.63, "tensile_surface_stress_averaged_over_directions_N_per_m": 1.0, "outer_atoms_move_out_from_slab_middle_A": {"Sr": {"least": -0.32, "greatest": -0.16}, "Au": -0.16, "Sb": 0.24}}, "ground_state": {"method": "r²SCAN+rVV10", "program": "dft", "energy_above_hull_meV_per_atom": 33, "magnetic_order": "none"}, "notes_on_the_results": {"notes": ["Relaxing forms new Au–Sb bonds of 2.78 Å in place of severed ones.", "It moves Au atoms by up to 1.0 Å, so the values are of a face that has rearranged, and may no longer end as it was cut."]}, "run_times": {"this_property": ["The learned potential PET-OMat, first guess at the structure, which DFT may not use (9 atoms): 9 s on 4 vCPUs (AMD EPYC).", "The learned potential PET-OMat, screening and relaxations of candidate slabs, 4 runs (at most 112 atoms): from 40 s (1 face) to 6.1 min (17 faces) on 16 vCPUs, summing to 8.2 min.", "r²SCAN+rVV10 relaxation in a fixed cell, 3 runs (cell with vacuum): from 22 s (18 atoms, 64 k-points, 6 steps) to 5.7 min (45 atoms, 16 k-points, 12 steps) on 16 vCPUs, summing to 7.4 min.", "r²SCAN+rVV10 single point, 6 runs: from 29 s (9 atoms, 1,152 k-points) to 2.6 min (45 atoms, 30 k-points, cell with vacuum) on 16 vCPUs, summing to 9.5 min.", "r²SCAN+rVV10 single point with band energies (45 atoms, 30 k-points, bands at 14 k-points, cell with vacuum): 4.0 min on 16 vCPUs (Intel Xeon).", "Together these used 7.8 vCPU-hours.", "These runs were for 3 cuts of its faces together."]}}